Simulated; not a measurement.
{"formula": "RbPt2S3", "space_group": "R-3m", "property": "point defect", "of": {"defect": "Cl on S's site"}, "method": {"name": "HSE06 supercell at one k-point, with the atoms held where r²SCAN left them after a search in PBEsol, and corrected for its size", "program": "VASP 6.6.1, with our DFT code for the band gap and the permittivities, and pydefect 0.10.1 for the correction"}, "notes": ["Charges from +1 to −1 were calculated, in a supercell of 48 atoms whose images lie 10.6 Å apart. There, at one mean-value k-point, away from Γ, VASP relaxed nine defect structures with PBEsol, and then, with r²SCAN, the best at each charge that the defect held. A relaxation stops, often at its first step in the second functional, once it is predicted to gain under 4 meV more in the first or 8 meV in the second, and that gain is counted. One that runs out of steps may have up to 50 meV left. The size correction (after Kumagai and Oba) uses a static permittivity of 5.3 to 12.5 by axis.", "Only the nearest neighbours are listed, so longer bonds may be left out.", "The remaining notes are on the crystal's structure and ground state.", "The gap in r²SCAN is typically 20 to 30% too narrow, by our tests.", "With spin–orbit coupling a gap in r²SCAN is usually too narrow, so it needn't be nearer the real one than the gap without."], "values": {"host_band_gap_eV": 2.17, "stable_charges": [1, 0, -1], "transition_levels": [{"charges": "+1/0", "above_valence_band_eV": 1.15, "below_conduction_band_eV": 1.02}, {"charges": "0/-1", "above_valence_band_eV": 1.83, "below_conduction_band_eV": 0.34}]}, "structure": {"cell": {"a": 7.096, "c": 20.192}, "sites": [["Rb", "6c", 0, 0, 0.194], ["Pt", "3a", 0, 0, 0], ["Pt", "9e", 0.5, 0, 0], ["S", "18h", 0.1628, 0.8372, 0.6086]], "relaxed_in": "r²SCAN", "starting_structure": "a calculated one from the Materials Cloud three-dimensional crystals database, as copied in the data set Massive Atomic Diversity"}, "ground_state": {"method": "r²SCAN", "program": "our DFT code", "energy_above_hull_meV_per_atom": 0, "magnetic_order": "none"}, "notes_on_the_results": {"notes": ["VASP then ran HSE06 on three of the defect's structures and on the perfect cell, with the atoms held. Those are the states that were stable in r²SCAN or might become so, and the hybrid hasn't tested any other charge. The valence-band top is the perfect cell's highest level, moved by r²SCAN's step from its k-point to the true top, and the gap of 2.2 eV is HSE06's by our DFT code. These values leave out spin–orbit coupling, which narrows the ground state's gap by 0.10 eV.", "As the Fermi level rises through the gap, the defect's charge goes from +1 to 0, then −1. (+1/0) lies 1.15 eV above the valence-band top and 1.02 eV below the conduction-band bottom. (0/−1) lies 1.83 eV above the valence-band top and 0.34 eV below the conduction-band bottom.", "Counting from the valence-band top, the study from r²SCAN's energies, in the same gap, has (+1/0) at 1.19 eV; (0/−1) at 1.84 eV.", "At a charge of +1, it has 3 Pt at 2.43 to 2.57 Å, where S had 3 Pt at 2.34 to 2.40 Å. At a charge of 0, with one unpaired electron and 83% of the atoms' spin on one Pt and one S, it has 2 Pt at 2.40 Å, where S had 3 Pt at 2.34 to 2.40 Å (of which 1 Pt is now 3.01 Å away), and lies 0.6 Å off the site. At a charge of −1, it has 2 Pt at 2.42 Å, where S had 3 Pt at 2.34 to 2.40 Å (of which 1 Pt is now 3.16 Å away), and lies 0.8 Å off the site."], "on_the_method": {"known_error": "Twenty donors' levels were 0.13 eV from measured ones on average, but the eight deeper than 0.1 eV were 0.3 off and the worst 1.2."}}, "run_times": {"this_property": ["Our DFT code, r²SCAN single point (12 atoms, 50 k-points): 7 s on 4 vCPUs (AMD EPYC).", "Our DFT code, HSE06 single point with band energies (12 atoms, 4×4×4 k-mesh, bands at 1 k-point): 53 s on 16 vCPUs (AMD EPYC).", "Our DFT code, r²SCAN single point with band energies (12 atoms, 4×4×4 k-mesh, bands at 4 k-points): 9 s on 4 vCPUs (AMD EPYC).", "Our DFT code, r²SCAN DFPT Γ-point phonons, permittivity and Born charges with their ground state (12 atoms, 108 k-points, further k-points of its own for the field's response): 54 s on 16 vCPUs (AMD EPYC).", "pydefect, finite-size charge corrections, 10 runs: 2 to 3 s each on 4 vCPUs (AMD EPYC), summing to 26 s.", "Its runs, timed or not, include those on the perfect crystal, and the semilocal search for the defect's structures."]}}